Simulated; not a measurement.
{"formula": "Li2FePuO6", "space_group": "R3", "property": "refractive index and optical absorption", "method": {"name": "r²SCAN+U by independent particles, moved to HSE06's gap, without excitons, local fields, phonons or spin–orbit coupling", "program": "dft", "known_error": "We have no test on magnets, and in our tests on 54 other crystals with direct gaps over 1.2 eV, it missed the refractive index measured below the gap by 3% on average."}, "notes": ["In a magnet one shift for all transitions is crude, and those within an ion's own shell, which colour many such crystals, are missing. With Pu, spin–orbit coupling could lower the edge by anything from almost nothing to about 1.2 eV, and no value from this spectrum is corrected for that. If p, d or f levels of Pu form a band edge, spin–orbit coupling mixes them, which can brighten a weak or forbidden transition, though not one that parity forbids, and can shrink the spread between polarisations. r²SCAN+U misplaces the f levels of Pu, so the transitions from or to them are unreliable.", "Spin–orbit coupling, which is left out, splits a partly filled f shell, and may change the gap and this spectrum markedly.", "The onsets share the error of HSE06's gap. We have no test on such magnets, and in our tests on four magnetic dioxides of actinides HSE06 missed the measured gap by 0.3 eV on average.", "Coordinates of k are in the reciprocal axes of the conventional cell.", "The remaining notes are on the crystal's structure and ground state.", "A partly filled 5f shell has several states in r²SCAN, and a calculation can end in one that is up to 0.1 eV per atom above the lowest, with another gap and another ranking of the magnetic orders.", "r²SCAN puts the filled 5f levels of plutonium too high and the empty ones too low, so the real gap may be much wider than r²SCAN's, as it was by 1.5 to 2 eV in our tests of three dioxides.", "r²SCAN+U can choose the wrong magnetic order, or give one to a crystal that really has none."], "caution": "The crystal's structure or ground state is in some doubt; see the notes after the results.", "structure": {"cell": {"a": 5.169, "c": 13.836}, "sites": [["Li", "3a", 0, 0, 0], ["Li", "3a", 0, 0, 0.4909], ["Fe", "3a", 0, 0, 0.21], ["Pu", "3a", 0, 0, 0.7071], ["O", "9b", 0.041, 0.3433, 0.286], ["O", "9b", 0.044, 0.6991, 0.7853]], "relaxed_in": "r²SCAN+U (U = 2.5 eV on Fe)", "starting_structure": "a calculated one from the Alexandria database"}, "values": {"refractive_index_at_long_wavelengths": 2.53, "electronic_permittivity": 6.4, "refractive_index_at_589_nm": 2.83, "refractive_index_at_589_nm_by_polarisation": {"across c": 2.8, "along c": 2.88}, "birefringence_at_long_wavelengths": 0.043, "birefringence_at_589_nm": 0.075, "abbe_number": null, "onset_of_direct_absorption_at_1_per_μm_eV": 2.48, "onset_above_band_gap_eV": 0.21, "onset_of_direct_absorption_at_10_per_μm_eV": 2.68, "direct_absorption_at_589_nm_per_μm": 0, "efficiency_of_an_ideal_solar_cell_0.5_μm_thick_by_direct_absorption_percent": 12.0}, "ground_state": {"method": "r²SCAN+U", "program": "dft", "energy_above_hull_meV_per_atom": 41, "magnetic_order": "ferromagnetic"}, "notes_on_the_results": {"notes": ["Every transition is moved up by 0.97 eV, which makes the least direct gap 2.37 eV, as in HSE06. The band gap in HSE06 is 2.27 eV, and without phonons nothing is absorbed between the two.", "The transition across r²SCAN+U's least direct gap, at the zone-boundary point k = (0, 0, 1.5), is forbidden or nearly so: its Kane energy 2|p|²/m is under 0.01 eV. The first transition at that point whose mean Kane energy is 1 eV or more lies 2.76 eV higher.", "Some polarisation reaches 1 per μm at 2.44 eV, and at 2.54 eV all of them do, a spread of 0.10 eV. By axis, it is first reached at 2.54 eV across c and 2.44 eV along c.", "Up to 9 eV, the mean ε₂, smoothed by 0.1 eV, has peaks of 4.6 at 3.0 eV, 8.3 at 3.7 eV and 7.9 at 5.3 eV.", "The mean index rises by 0.4871 from 656 to 486 nm, for an Abbe number of 3.8, which doesn't count, since the crystal absorbs at or near those wavelengths.", "Sunlight (AM1.5G) offers 9.4 mA/cm² above the band gap of 2.27 eV, of which a film 500 nm thick on a mirror, with no reflection at its front, absorbs 6.6 by direct transitions. With only the radiative loss of a perfect absorber with that gap, a film's efficiency would be 12.0%.", "The remaining notes are on the crystal's structure and ground state.", "The ground state's moments on plutonium are the spins alone, without the orbital moments that spin–orbit coupling brings. The real moments on plutonium, and their order, may be quite different, or they may vanish."]}, "run_times": {"this_property": ["HSE06 single point with band energies, 2 runs (10 atoms, 4×4×4 k-mesh, bands at 2 k-points, spin-polarised): 72 to 80 s each on 16 vCPUs (Intel Xeon).", "PBEsol+U single point, 2 runs (10 atoms, 3×3×3 k-mesh, spin-polarised): 9 to 11 s each on 4 vCPUs (Intel Xeon).", "PBEsol+U search for the lowest filling of the orbitals (10 atoms, 3×3×3 k-mesh, spin-polarised, light settings): 72 s on 4 vCPUs (Intel Xeon).", "r²SCAN+U single point with independent-particle optics, 2 runs (10 atoms, 8×8×8 k-mesh, spin-polarised): 37 s (1 k-point for the optics, 30 empty bands) and 6.2 min (43 empty bands, k·p interpolation between the k-points) on 16 vCPUs (Intel Xeon).", "Together these used 2.6 vCPU-hours."]}}